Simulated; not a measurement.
{"material": "amorphous Mg₀.₆Al₀.₄O₁.₂ on monolayer MoS₂", "family": "amorphous insulators on monolayer channels", "design": {"channel": "MoS2", "host": "Mg", "guest": "Al", "share": 0.4, "nitrogen": 0}, "what": "one periodic stack of amorphous Mg₀.₆Al₀.₄O₁.₂ and monolayer MoS₂, with two interfaces", "formula": "Al26Mg39Mo12H8O82S24", "method": "A stack is periodic, with one perfect trigonal prismatic sheet of 12 formula units between the two faces of a film of the insulator. The film was melted and quenched alone by the learned potential PET-MAD, with every mass set to 25 u, and four hydrogens on each face, which extra anions balance (two H₂O in an oxide). Restraints kept it within 21 Å, the anions apart, and each hydrogen on an anion near its face. That potential, with D3's dispersion, laid the sheet on the film and set the stack's height. Then r²SCAN+rVV10 relaxed its atoms for up to about eight steps at Γ, and r²SCAN at one other k-point lined up the sheet and the film's middle by the potentials at their atoms. The insulator's edges are medians over 6 cells of the glass alone, which PET-MAD quenched and r²SCAN relaxed. They are from PBE0 with 1/ε∞ of exact exchange, in one snapshot of PET-MAD's zero-point and 300 K vibrations. The sheet is cut from the 2H crystal, as r²SCAN+rVV10 relaxes that. Its edges are the free sheet's in HSE06, each moved as spin–orbit coupling moves r²SCAN's. The code is our DFT code, but for the crystal, the spin–orbit shifts and the glass's ε∞, which are VASP's.", "check_against_measurements": {"summary": "This method failed its check, against 20 barriers for holes by photoemission on MoS₂ and WS₂ of one or more layers. A change of insulator was 1.31 eV off (root mean square), where 0.5 was allowed and predicting no change gives 1.28. The values were 1.0 eV off, and the worst, one each of TiO₂ and ZnO, 2.5 eV. Three changes of channel on silica were 0.95 eV off, against 0.57. Six conduction edges by internal photoemission were from 0.4 eV too low to 1.4 eV too high. These figures are from before hydrogen was tethered to the anions in the melt. The channel's gap, which the barrier for electrons subtracts, is unchecked, as are the density, the permittivity and the bonds.", "properties": {}}, "caveats": ["The barriers rest on the dipoles of the film's faces, which the potential and the assumed amount of hydrogen set, and the standard errors leave that out. The potential feels no long-range field, and nothing keeps a film unpolarised. So a stack's barriers are for the film's middle, between faces whose own can differ by 2 eV. An insulator that is grown on a sheet may meet it quite differently, and its screening of the sheet's gap isn't included.", "A stack has a gap if r²SCAN gives it over 0.3 eV at its one k-point. The others are averaged in, and the mean is unsound if they are the majority.", "By our own rule, a cell is partly crystallised if its cations' strongest Bragg peak is over half a perfect crystal's. Glassy ones have 0.15 to 0.4 of it, and some lie between.", "The hybrid's gaps of these glasses can miss those of real films by about 2 eV either way. Silica's is 9.9 eV against a measured 8.9 (Afanas'ev and Stesmans, 2000).", "The quick quench leaves defects in some films, such as molecules of water, or silicon with under four anions."], "this_stack": {"electron_barrier_ev": 3.567, "hole_barrier_ev": 0.743, "r2scan_gap_at_one_k_point_ev": 0.963}, "mean_of_all_stacks": {"electron_barrier_ev": 2.762, "hole_barrier_ev": 1.548, "percent_with_a_gap": 100.0}, "partly_crystallised": false, "strongest_bragg_peak_of_the_cations": 0.192, "closest_pair_across_without_hydrogen": {"atoms": "S–Mg", "angstrom": 2.78}, "hydrogens_on_no_anion": 0, "oxygens_with_two_or_more_hydrogens": 0, "quench_ps": 15.3, "structure_from_learned_potential": {"lattice_angstrom": [[11.0, 0.0, 0.0], [-5.5, 9.526, 0.0], [0.0, 0.0, 25.489]], "sites_fractional": [["Mo", 0.1731, 0.6992, 0.0536], ["S", 0.8439, 0.3714, 0.9959], ["S", 0.8416, 0.3692, 0.1168], ["Mo", 0.3407, 0.0338, 0.0527], ["S", 0.007, 0.6997, 0.993], ["S", 0.0091, 0.7034, 0.115], ["Mo", 0.1735, 0.2005, 0.0534], ["S", 0.8377, 0.867, 0.9935], ["S", 0.8414, 0.8657, 0.1148], ["Mo", 0.3411, 0.5348, 0.0533], ["S", 0.0055, 0.202, 0.9938], ["S", 0.0091, 0.2014, 0.1162], ["Mo", 0.5069, 0.8655, 0.0546], ["S", 0.1731, 0.5328, 0.9929], ["S", 0.177, 0.5358, 0.1154], ["Mo", 0.5101, 0.3668, 0.0529], ["S", 0.1727, 0.0349, 0.9919], ["S", 0.1744, 0.0339, 0.1139], ["Mo", 0.6724, 0.6979, 0.0542], ["S", 0.3413, 0.3674, 0.9923], ["S", 0.3444, 0.368, 0.1118], ["Mo", 0.841, 0.0344, 0.055], ["S", 0.5075, 0.7006, 0.9928], ["S", 0.5065, 0.6988, 0.1154], ["Mo", 0.6745, 0.201, 0.0554], ["S", 0.3416, 0.8655, 0.9926], ["S", 0.3378, 0.8665, 0.1138], ["Mo", 0.8417, 0.5362, 0.0553], ["S", 0.5101, 0.2, 0.9925], ["S", 0.5054, 0.1999, 0.1147], ["Mo", 0.0078, 0.8668, 0.0531], ["S", 0.6762, 0.5337, 0.993], ["S", 0.6728, 0.5326, 0.1154], ["Mo", 0.0094, 0.3691, 0.0555], ["S", 0.6739, 0.0332, 0.995], ["S", 0.6747, 0.0333, 0.1159], ["O", 0.9056, 0.2412, 0.3798], ["O", 0.9799, 0.8494, 0.5767], ["O", 0.2793, 0.2885, 0.726], ["O", 0.5225, 0.1007, 0.8275], ["O", 0.5855, 0.2395, 0.4092], ["Al", 0.5508, 0.7677, 0.4313], ["O", 0.6575, 0.1893, 0.7312], ["Al", 0.6153, 0.256, 0.7856], ["O", 0.4682, 0.9969, 0.6604], ["O", 0.2136, 0.9321, 0.8772], ["Mg", 0.1016, 0.8365, 0.312], ["Mg", 0.805, 0.5515, 0.5412], ["Mg", 0.7708, 0.0903, 0.6072], ["O", 0.1247, 0.7374, 0.4285], ["O", 0.3381, 0.5632, 0.2946], ["O", 0.0796, 0.1135, 0.6419], ["Al", 0.0038, 0.5921, 0.3892], ["O", 0.3766, 0.3122, 0.3318], ["Al", 0.8791, 0.0325, 0.8084], ["O", 0.7296, 0.3471, 0.5011], ["O", 0.1187, 0.5361, 0.3656], ["Mg", 0.6471, 0.0542, 0.2674], ["Mg", 0.8237, 0.798, 0.4559], ["O", 0.3497, 0.7379, 0.498], ["O", 0.1585, 0.1474, 0.5329], ["O", 0.853, 0.4587, 0.4159], ["O", 0.1885, 0.2447, 0.4196], ["O", 0.3782, 0.495, 0.5426], ["Mg", 0.5212, 0.7777, 0.8084], ["Mg", 0.5229, 0.0286, 0.388], ["O", 0.2273, 0.3152, 0.2205], ["Al", 0.1904, 0.581, 0.8026], ["Mg", 0.8247, 0.0445, 0.4067], ["O", 0.6215, 0.0453, 0.5539], ["O", 0.0439, 0.7913, 0.6822], ["O", 0.7325, 0.6778, 0.8729], ["Al", 0.164, 0.7861, 0.7263], ["O", 0.2643, 0.9496, 0.7577], ["O", 0.7137, 0.8296, 0.3943], ["Mg", 0.8548, 0.2234, 0.7353], ["Al", 0.596, 0.0205, 0.7067], ["O", 0.8477, 0.9876, 0.5746], ["Mg", 0.537, 0.6758, 0.2714], ["O", 0.8018, 0.1402, 0.8134], ["Mg", 0.7715, 0.2569, 0.4305], ["O", 0.7561, 0.6054, 0.4753], ["Mg", 0.9904, 0.4246, 0.5362], ["O", 0.5149, 0.533, 0.6815], ["O", 0.4584, 0.1479, 0.5439], ["O", 0.5391, 0.5947, 0.7845], ["O", 0.498, 0.0074, 0.2169], ["Mg", 0.3603, 0.295, 0.5435], ["Mg", 0.4153, 0.9388, 0.5345], ["O", 0.9468, 0.0185, 0.8692], ["Mg", 0.7596, 0.8653, 0.8903], ["O", 0.4284, 0.5797, 0.4402], ["O", 0.9649, 0.5618, 0.5779], ["Al", 0.3721, 0.8183, 0.6391], ["Al", 0.2311, 0.2755, 0.6577], ["Al", 0.3095, 0.559, 0.4946], ["Mg", 0.7354, 0.9959, 0.5086], ["Mg", 0.185, 0.1484, 0.3453], ["O", 0.8516, 0.2772, 0.5798], ["O", 0.7264, 0.7018, 0.2996], ["O", 0.2402, 0.2045, 0.8301], ["Mg", 0.5504, 0.2842, 0.3354], ["Al", 0.7561, 0.8597, 0.3258], ["Mg", 0.0794, 0.7582, 0.6046], ["Mg", 0.3356, 0.9134, 0.8241], ["Mg", 0.1285, 0.0469, 0.8796], ["O", 0.1258, 0.281, 0.3077], ["O", 0.1984, 0.0067, 0.2659], ["O", 0.6521, 0.7917, 0.4911], ["Mg", 0.0624, 0.3294, 0.2333], ["O", 0.8573, 0.2123, 0.2662], ["Mg", 0.4122, 0.5512, 0.6164], ["Al", 0.4555, 0.4439, 0.7417], ["Mg", 0.5854, 0.7424, 0.6957], ["O", 0.1885, 0.9814, 0.3663], ["O", 0.2376, 0.7765, 0.2965], ["Al", 0.6518, 0.0716, 0.8562], ["Mg", 0.6133, 0.4549, 0.6393], ["O", 0.6459, 0.3032, 0.6153], ["O", 0.9874, 0.1286, 0.7553], ["Mg", 0.8886, 0.517, 0.7506], ["Al", 0.753, 0.5743, 0.3301], ["O", 0.637, 0.8799, 0.2873], ["Mg", 0.4188, 0.4083, 0.4056], ["O", 0.7691, 0.0667, 0.6815], ["Al", 0.9465, 0.1914, 0.3205], ["O", 0.9182, 0.1035, 0.4725], ["O", 0.7532, 0.8551, 0.8003], ["O", 0.6101, 0.9046, 0.8736], ["O", 0.4883, 0.3681, 0.4744], ["O", 0.9721, 0.4102, 0.7], ["Al", 0.8638, 0.7069, 0.6965], ["Mg", 0.3624, 0.9693, 0.2729], ["Al", 0.0829, 0.1224, 0.4698], ["Mg", 0.5712, 0.5768, 0.5073], ["Al", 0.666, 0.229, 0.5556], ["Mg", 0.8562, 0.4137, 0.6363], ["O", 0.0627, 0.4949, 0.2567], ["O", 0.9392, 0.6677, 0.3428], ["Mg", 0.1531, 0.3085, 0.7839], ["O", 0.2308, 0.6989, 0.6817], ["Al", 0.3212, 0.3928, 0.2824], ["Mg", 0.7785, 0.7888, 0.5941], ["O", 0.7821, 0.3865, 0.8063], ["Mg", 0.8927, 0.3329, 0.8494], ["O", 0.5418, 0.864, 0.7397], ["O", 0.086, 0.4142, 0.8327], ["O", 0.7147, 0.4241, 0.2924], ["O", 0.3358, 0.9683, 0.4555], ["Mg", 0.4472, 0.144, 0.6218], ["Al", 0.6844, 0.438, 0.4406], ["O", 0.1289, 0.4536, 0.482], ["O", 0.4892, 0.489, 0.2443], ["Al", 0.1608, 0.5101, 0.693], ["O", 0.244, 0.5037, 0.7516], ["Mg", 0.3072, 0.1439, 0.7629], ["O", 0.5003, 0.3167, 0.7676], ["O", 0.4839, 0.7489, 0.631], ["O", 0.9117, 0.021, 0.3359], ["O", 0.6633, 0.5862, 0.5784], ["O", 0.6291, 0.4934, 0.3817], ["Mg", 0.8685, 0.4015, 0.2747], ["Al", 0.1994, 0.6024, 0.3021], ["Al", 0.7192, 0.6817, 0.8028], ["Al", 0.3031, 0.7889, 0.4405], ["O", 0.5285, 0.0943, 0.3162], ["O", 0.6656, 0.0468, 0.4394], ["O", 0.0875, 0.6437, 0.7711], ["O", 0.2176, 0.429, 0.6458], ["O", 0.7975, 0.5319, 0.6776], ["Mg", 0.9159, 0.0137, 0.6889], ["Mg", 0.4648, 0.1786, 0.4697], ["Al", 0.1602, 0.915, 0.4281], ["O", 0.2793, 0.8462, 0.5892], ["O", 0.7465, 0.2133, 0.9009], ["Al", 0.0281, 0.0285, 0.5786], ["O", 0.7896, 0.8077, 0.6743], ["O", 0.0302, 0.9403, 0.4553], ["O", 0.4391, 0.8192, 0.3983], ["O", 0.3752, 0.2835, 0.6223], ["O", 0.8387, 0.6694, 0.7641], ["Mg", 0.0992, 0.373, 0.4091], ["O", 0.3303, 0.7325, 0.828], ["H", 0.5603, 0.4625, 0.2458], ["H", 0.4779, 0.9471, 0.1873], ["H", 0.2903, 0.3477, 0.191], ["H", 0.1798, 0.0317, 0.232], ["H", 0.6947, 0.2411, 0.9233], ["H", 0.1855, 0.8608, 0.9036], ["H", 0.3306, 0.2735, 0.8437], ["H", 0.7135, 0.5985, 0.8942]]}, "structure_after_r2scan": {"lattice_angstrom": [[11.0, 0.0, 0.0], [-5.5, 9.526, 0.0], [0.0, 0.0, 25.489]], "sites_fractional": [["Mo", 0.178, 0.7422, 0.0554], ["S", 0.8461, 0.4113, 0.9965], ["S", 0.8456, 0.4091, 0.1184], ["Mo", 0.3448, 0.0745, 0.0548], ["S", 0.0103, 0.7402, 0.9943], ["S", 0.0132, 0.7445, 0.1175], ["Mo", 0.1781, 0.2422, 0.055], ["S", 0.841, 0.9065, 0.9949], ["S", 0.8455, 0.9081, 0.1171], ["Mo", 0.3445, 0.5758, 0.0554], ["S", 0.01, 0.2429, 0.9946], ["S", 0.0128, 0.2425, 0.1176], ["Mo", 0.511, 0.9081, 0.057], ["S", 0.1775, 0.5749, 0.9943], ["S", 0.1794, 0.5771, 0.1174], ["Mo", 0.512, 0.4078, 0.0556], ["S", 0.1777, 0.0758, 0.9933], ["S", 0.1781, 0.0748, 0.1158], ["Mo", 0.6766, 0.7403, 0.0567], ["S", 0.3458, 0.4093, 0.9938], ["S", 0.3459, 0.4095, 0.1153], ["Mo", 0.8445, 0.0755, 0.0561], ["S", 0.5115, 0.7424, 0.9949], ["S", 0.5099, 0.74, 0.1179], ["Mo", 0.6787, 0.2415, 0.0568], ["S", 0.3466, 0.9077, 0.9942], ["S", 0.3424, 0.9088, 0.1167], ["Mo", 0.8455, 0.5766, 0.0572], ["S", 0.5136, 0.2419, 0.9943], ["S", 0.5099, 0.2401, 0.1173], ["Mo", 0.0113, 0.9079, 0.0549], ["S", 0.6788, 0.5748, 0.9955], ["S", 0.6767, 0.5737, 0.1181], ["Mo", 0.0124, 0.4097, 0.0566], ["S", 0.6761, 0.0728, 0.9964], ["S", 0.6796, 0.0756, 0.1179], ["O", 0.9042, 0.2225, 0.3816], ["O", 0.9632, 0.8315, 0.58], ["O", 0.2766, 0.2843, 0.726], ["O", 0.5244, 0.1069, 0.8327], ["O", 0.5739, 0.2133, 0.4], ["Al", 0.5425, 0.7415, 0.429], ["O", 0.6517, 0.185, 0.7345], ["Al", 0.6144, 0.2578, 0.7878], ["O", 0.468, 0.9915, 0.661], ["O", 0.209, 0.9294, 0.8796], ["Mg", 0.1045, 0.8126, 0.3043], ["Mg", 0.8404, 0.635, 0.5533], ["Mg", 0.7752, 0.1011, 0.6061], ["O", 0.135, 0.724, 0.42], ["O", 0.3378, 0.5384, 0.2907], ["O", 0.0711, 0.1046, 0.6433], ["Al", 0.0102, 0.5739, 0.3859], ["O", 0.3784, 0.2961, 0.3337], ["Al", 0.8799, 0.0375, 0.811], ["O", 0.7079, 0.3142, 0.4928], ["O", 0.1102, 0.504, 0.3597], ["Mg", 0.6527, 0.0323, 0.2668], ["Mg", 0.8276, 0.8065, 0.4593], ["O", 0.3419, 0.7212, 0.4978], ["O", 0.1408, 0.1266, 0.5351], ["O", 0.866, 0.4556, 0.4214], ["O", 0.1684, 0.2148, 0.4226], ["O", 0.3708, 0.4779, 0.5413], ["Mg", 0.5247, 0.7854, 0.8111], ["Mg", 0.5153, 0.0096, 0.3857], ["O", 0.2245, 0.2781, 0.2215], ["Al", 0.1943, 0.5833, 0.803], ["Mg", 0.811, 0.0223, 0.4056], ["O", 0.6155, 0.0409, 0.5543], ["O", 0.0478, 0.7907, 0.683], ["O", 0.7309, 0.6761, 0.8726], ["Al", 0.1704, 0.7868, 0.7263], ["O", 0.2682, 0.9493, 0.7591], ["O", 0.7039, 0.8065, 0.3927], ["Mg", 0.8525, 0.2274, 0.7352], ["Al", 0.596, 0.0198, 0.7073], ["O", 0.8339, 0.9793, 0.5771], ["Mg", 0.5388, 0.6491, 0.2705], ["O", 0.8028, 0.1442, 0.8172], ["Mg", 0.7602, 0.2446, 0.4246], ["O", 0.7691, 0.6128, 0.4826], ["Mg", 0.9692, 0.4336, 0.5254], ["O", 0.512, 0.5241, 0.682], ["O", 0.4467, 0.14, 0.5416], ["O", 0.5425, 0.6012, 0.7816], ["O", 0.5097, 0.9662, 0.2104], ["Mg", 0.35, 0.274, 0.542], ["Mg", 0.4084, 0.9347, 0.5313], ["O", 0.9484, 0.0219, 0.8719], ["Mg", 0.7604, 0.8655, 0.8899], ["O", 0.4129, 0.5567, 0.4368], ["O", 0.9656, 0.5691, 0.5761], ["Al", 0.3809, 0.8152, 0.6379], ["Al", 0.2262, 0.2674, 0.6572], ["Al", 0.3005, 0.5413, 0.4936], ["Mg", 0.7163, 0.9758, 0.5077], ["Mg", 0.1835, 0.14, 0.3534], ["O", 0.8498, 0.2827, 0.5745], ["O", 0.7281, 0.6794, 0.2985], ["O", 0.242, 0.205, 0.8303], ["Mg", 0.5417, 0.2503, 0.329], ["Al", 0.7526, 0.836, 0.3251], ["Mg", 0.0888, 0.7603, 0.6066], ["Mg", 0.3376, 0.9164, 0.8263], ["Mg", 0.1307, 0.0504, 0.8787], ["O", 0.1251, 0.2592, 0.3083], ["O", 0.1968, 0.944, 0.2441], ["O", 0.6326, 0.7703, 0.4909], ["Mg", 0.0615, 0.3017, 0.2343], ["O", 0.8586, 0.1954, 0.2676], ["Mg", 0.4151, 0.5411, 0.6147], ["Al", 0.4529, 0.4402, 0.7422], ["Mg", 0.5749, 0.7276, 0.7025], ["O", 0.1803, 0.9632, 0.3576], ["O", 0.2407, 0.7502, 0.2934], ["Al", 0.6557, 0.0801, 0.8607], ["Mg", 0.6116, 0.4487, 0.639], ["O", 0.6414, 0.2962, 0.6143], ["O", 0.9848, 0.1298, 0.7573], ["Mg", 0.8918, 0.5208, 0.7492], ["Al", 0.7561, 0.5534, 0.3294], ["O", 0.6369, 0.8535, 0.2832], ["Mg", 0.4444, 0.4081, 0.4041], ["O", 0.7696, 0.0738, 0.6811], ["Al", 0.9454, 0.1726, 0.3223], ["O", 0.8925, 0.0208, 0.4708], ["O", 0.7522, 0.8585, 0.8052], ["O", 0.6135, 0.9132, 0.8795], ["O", 0.502, 0.3696, 0.4737], ["O", 0.9738, 0.4129, 0.6994], ["Al", 0.8654, 0.7098, 0.695], ["Mg", 0.366, 0.9323, 0.2643], ["Al", 0.0722, 0.0856, 0.4709], ["Mg", 0.569, 0.5645, 0.5098], ["Al", 0.6622, 0.2256, 0.5536], ["Mg", 0.8591, 0.4184, 0.6321], ["O", 0.0663, 0.4731, 0.2509], ["O", 0.9438, 0.635, 0.3346], ["Mg", 0.1536, 0.3091, 0.7841], ["O", 0.2381, 0.6984, 0.6815], ["Al", 0.3202, 0.3682, 0.2826], ["Mg", 0.722, 0.7868, 0.6028], ["O", 0.7836, 0.3903, 0.8058], ["Mg", 0.8969, 0.3404, 0.8488], ["O", 0.5442, 0.8653, 0.7415], ["O", 0.09, 0.4175, 0.834], ["O", 0.7103, 0.4, 0.292], ["O", 0.3424, 0.9563, 0.4498], ["Mg", 0.4434, 0.1349, 0.6202], ["Al", 0.7057, 0.4516, 0.4474], ["O", 0.1196, 0.4416, 0.4799], ["O", 0.4886, 0.4591, 0.2429], ["Al", 0.1634, 0.5086, 0.6925], ["O", 0.2464, 0.5047, 0.752], ["Mg", 0.3059, 0.1413, 0.762], ["O", 0.497, 0.3173, 0.7718], ["O", 0.498, 0.7465, 0.631], ["O", 0.9029, 0.0004, 0.3361], ["O", 0.6508, 0.5911, 0.583], ["O", 0.6505, 0.496, 0.386], ["Mg", 0.8774, 0.3918, 0.2777], ["Al", 0.1992, 0.5769, 0.2984], ["Al", 0.7217, 0.6857, 0.8017], ["Al", 0.3078, 0.7753, 0.439], ["O", 0.5221, 0.0642, 0.3096], ["O", 0.6626, 0.0381, 0.439], ["O", 0.0912, 0.6454, 0.7715], ["O", 0.2195, 0.4251, 0.6466], ["O", 0.7994, 0.5344, 0.6757], ["Mg", 0.9093, 0.0134, 0.6913], ["Mg", 0.4878, 0.1824, 0.4675], ["Al", 0.1691, 0.9007, 0.4203], ["O", 0.2849, 0.8426, 0.5892], ["O", 0.7523, 0.2303, 0.9035], ["Al", 0.0108, 0.0116, 0.5812], ["O", 0.7825, 0.8071, 0.6792], ["O", 0.0461, 0.9156, 0.4557], ["O", 0.44, 0.8016, 0.3962], ["O", 0.3685, 0.2728, 0.6221], ["O", 0.8422, 0.6738, 0.7634], ["Mg", 0.0995, 0.3558, 0.4098], ["O", 0.3329, 0.7347, 0.8302], ["H", 0.5626, 0.4367, 0.2476], ["H", 0.5009, 0.8842, 0.1935], ["H", 0.2914, 0.3132, 0.1933], ["H", 0.1911, 0.0252, 0.2343], ["H", 0.6972, 0.2677, 0.918], ["H", 0.1548, 0.8383, 0.8954], ["H", 0.337, 0.2714, 0.8409], ["H", 0.7142, 0.5943, 0.8917]]}, "definitions": "The barrier for holes is the channel's valence edge less the insulator's, and that for electrons is the insulator's conduction edge less the channel's. By our own rule, the glass's valence edge passes over one filled level for every 20 anions, which in oxides usually puts it 0.2 to 0.7 eV under the highest, and with nitrogen can put it further. Its conduction edge passes over up to as many empty levels that are spread over fewer than ten atoms.", "run_times": ["r²SCAN and HSE06 on the channel in our DFT code, 2 runs (3 to 12 atoms): 8 to 30 s each on 16 vCPUs (AMD EPYC, Intel Xeon).", "melt, quench and vibrations of the glass with PET-MAD, 6 runs (132 atoms): 1,480 to 3,333 s each on 4 vCPUs (AMD EPYC, Intel Xeon).", "r²SCAN relaxation of the glass in our DFT code, 6 runs (132 atoms): 103 to 296 s each on 16 vCPUs (AMD EPYC).", "levels of the glass in our DFT code, once with HSE06 and twice with dielectric-dependent PBE0, 6 runs (132 atoms): 271 to 443 s each on 16 vCPUs (AMD EPYC).", "melt and quench of the film with PET-MAD, 16 runs (155 atoms): 2,309 to 3,369 s each on 4 vCPUs (AMD EPYC).", "relaxation of the sheet on the film with PET-MAD and D3, 16 runs (191 atoms): 580 to 854 s each on 4 vCPUs (AMD EPYC).", "r²SCAN+rVV10 relaxation of the stack in our DFT code, 16 runs (191 atoms): 63 to 221 s each on 16 vCPUs (AMD EPYC, Intel Xeon)."]}